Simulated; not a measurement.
{"step": "CoH(PF3)3* → CoH(PF3)2* + PF3*", "face": "CoSi(100)", "about": "Part of a network of reactions for the thermal atomic layer deposition of CoSi on itself. The slab was cut from the crystal at rev-vdW-DF2's lattice (a = 4.419 Å), and is 7.5 Å thick, with its lowest 50% of atoms held and Co and Si outermost. In rev-vdW-DF2 it had the lowest surface energy, by only 1 to 3%, of 29 endings of 6 low-index faces that aren't polar, each in its smallest cell, at chemical potentials midway between those of the film's equilibria with its two neighbouring solids. In rev-vdW-DF2's tests of this slab with Cl, CO and an adatom, a finer k-mesh than the energies' moved an energy of adsorption by up to 0.008 eV (0.5%), a wider cell (where the site was the same) by 0.005 eV (0.3%), and more held layers by 0.01 eV (0.7%), where the percentages are of those energies' mean size. The clean slab has no moment in rev-vdW-DF2, but r²SCAN+rVV10 has a magnetic state that is 20 meV an atom lower, which isn't used.", "method": "Plane-wave PAW DFT in our DFT code. rev-vdW-DF2 made the structures and vibrations, from starts that learned potentials proposed, and r²SCAN+rVV10, optB88-vdW and RPBE are single points on those structures. optB88-vdW is close kin to rev-vdW-DF2, so their agreement shows little, and RPBE has no dispersion, so it binds large fragments too weakly. A star marks what is adsorbed. Each fragment is alone in its cell on a clean face, where a film that grows is crowded and rough. Energies are electronic, with no zero-point energy unless they say so. The slab is Co64Si64, with its lowest 64 atoms held, in a cell of 1.56 nm² by 25 Å, with a dipole correction. Its k-mesh is 2×2 shifted for structures and 2×2 shifted for energies, which are extrapolated from a Gaussian smearing of 0.2 eV. Each energy had a search for lower electronic states. rev-vdW-DF2's also tested for a magnet, and the other methods have spin only where it found one. Wavenumbers are with the slab held still, so by the reduced mass the stretch of a bond to one of its atoms is too low, by up to about half where that atom is much the lighter. Reactants and products are each at their lowest found, and apart, from runs that aren't among those timed here. Atoms count as bonded within 1.22 times the sum of their covalent radii plus 0.1 Å, and hollows of different stacking aren't told apart.", "search": "The learned potential PET-MAD began 18 scans and 40 guesses with the bonds half made, and refined the lowest, which it also tried at 24 other places. Another learned potential climbed from 32 copies of the lowest tops. DFT tried 2 of the lowest paths, and a lower one may exist. Moves between sites and conformers are taken to be faster than the step. One calculator jumped between all these structures, which is the likely cause of any warning on its trajectory's energy.", "known_errors": ["Against 15 barriers of small molecules on Ru, Rh, Ir and NiAl, derived from measurements (three are those of functionals that match molecular beams, one of them RPBE), the mean absolute error was 0.41 eV (46% of the mean size) in rev-vdW-DF2, 0.50 (55%) in r²SCAN+rVV10, 0.35 (39%) in optB88-vdW and 0.16 (18%) in RPBE. On average rev-vdW-DF2 put the 7 from the gas 0.56 eV (77%) too low, the 5 splittings on the surface 0.29 eV (31%) too low and the 3 recombinations 0.28 eV (22%) too high. In rev-vdW-DF2, 29 differences between them of over 0.2 eV (0.87 on average) were 58% off, and 86% had the right sign. So rev-vdW-DF2 missed our pass mark (0.2 eV and 25%, with differences under 50% off and 85% right in sign). RPBE met it. Trends between faces are barely tested. No measured case had a halogen, a precursor or a large ligand, or was on Mo or a silicide.", "In all 26 whole reactions that were checked against tabulated enthalpies (of metal halides, carbonyls and RuO₄), all four methods put the way from the gaseous precursor to the film too far uphill, by a mean 1.6 to 1.9 eV a molecule (47% to 57% of the mean size). Their spread doesn't show this error, and how it's shared among the steps is unknown.", "A random 162 steps were searched again on PET-MAD alone, about three times as hard and from another seed. In rev-vdW-DF2 its top was over 0.1 eV lower (about 14% of a typical barrier) in 24, and that much higher in 11. Only 10 of the lower ones were converged saddles that lead to the products, and those were at most 0.5 eV lower.", "As a test of the program alone, VASP made r²SCAN+rVV10 single points on the same structures for 1099 steps of smaller fragments without spin. Its barriers differed from our DFT code's by a mean 0.004 eV (0.6% of their mean size), and by at most 0.03."], "outcome": "The top is a saddle that was converged on DFT's forces, with a negative curvature along its mode. DFT relaxations from its two sides gave the structures before and after it. Those could stop at 0.05 eV/Å, so either may be a shelf and no true minimum.", "top_above_the_reactants_eV": {"rev-vdW-DF2": 0.33, "r²SCAN+rVV10": 0.4, "optB88-vdW": 0.36, "RPBE": 0.35, "range": "0.07 eV, 19% of their mean size (0.07 eV without RPBE)"}, "reaction_energy_eV": {"rev-vdW-DF2": -1.31, "r²SCAN+rVV10": -1.42, "optB88-vdW": -1.24, "RPBE": -1.31, "range": "0.18 eV, 14% of their mean size (0.18 eV without RPBE)", "signs": "agree"}, "rates": {"about": "By transition-state theory, at kT/h over the highest in free energy of the top and the two sides, with no tunnelling, diffusion or count of equivalent paths. Where two fragments meet, a constant is per site, and is to be multiplied by both coverages. The adsorbate's atoms vibrate harmonically on a rigid slab, with imaginary modes and those under 50 cm⁻¹ raised to that, which understates the entropy of what is loosely bound.", "°C": [200, 300, 400], "forward": {"rev-vdW-DF2_zero_point_change_to_the_top_eV": 0.0, "rev-vdW-DF2_prefactor_over_the_top_at_300_°C_per_s": "4.3e+12", "log10_rate_constant_per_s": {"rev-vdW-DF2": [9.1, 9.7, 10.1], "r²SCAN+rVV10": [8.4, 9.1, 9.7], "optB88-vdW": [8.7, 9.4, 9.9], "RPBE": [8.9, 9.5, 10.0], "range": [0.7, 0.6, 0.4], "range_without_RPBE": [0.7, 0.6, 0.4]}}, "backward": {"rev-vdW-DF2_zero_point_change_to_the_top_eV": 0.0, "rev-vdW-DF2_prefactor_over_the_top_at_300_°C_per_s": "2.2e+12", "log10_rate_constant_per_s": {"rev-vdW-DF2": [-5.2, -2.1, 0.0], "r²SCAN+rVV10": [-7.1, -3.7, -1.3], "optB88-vdW": [-4.8, -1.8, 0.3], "RPBE": [-5.4, -2.3, -0.1], "range": [2.3, 1.9, 1.6], "range_without_RPBE": [2.3, 1.9, 1.6]}}}, "in_rev-vdW-DF2": {"apart": {"CoH(PF3)3*": "Co to 2 Co and 1 Si; P to 1 Co; H to 1 Co", "CoH(PF3)2*": "Co to 3 Co and 2 Si; H to 1 Co", "PF3*": "P to 1 Co"}, "along_the_path": {"before": {"eV_against_the_top_on_the_structures_mesh": -0.13, "parting_Co1–P7_Å": 2.54, "bonded": "Co to 2 Co and 1 Si; P to 1 Co; H to 1 Co"}, "top": {"eV_against_the_top_on_the_structures_mesh": 0.0, "parting_Co1–P7_Å": 3.23, "bonded": "Co to 2 Co and 1 Si; P to 1 Co; H to 1 Co"}, "after": {"eV_against_the_top_on_the_structures_mesh": -0.78, "parting_Co1–P7_Å": 4.44, "bonded": "Co to 2 Co and 2 Si; P to 1 Co; H to 1 Co"}}, "at_the_top": {"bonds_to_the_slab_Å": {"Co1–Si(s)": [2.3], "Co1–Co(s)": [2.4, 2.62], "P7–Co(s)": [2.08], "H14–Co(s)": [1.62]}, "own_bonds_Å": {"Co1–P3": 2.05, "F2–P3": 1.58, "P3–F4": 1.58, "P3–F5": 1.58, "F6–P7": 1.59, "P7–F8": 1.6, "P7–F9": 1.59, "Co1–P11": 2.1, "F10–P11": 1.58, "P11–F12": 1.59, "P11–F13": 1.57, "Co1–H14": 1.64}, "bader_charge_e": -0.47, "bader_charges_e": {"Co1": 0.02, "F2": -0.81, "P3": 2.32, "F4": -0.8, "F5": -0.78, "F6": -0.8, "P7": 2.27, "F8": -0.8, "F9": -0.8, "F10": -0.8, "P11": 2.35, "F12": -0.8, "F13": -0.78}, "work_function_eV": {"clean": 4.79, "with_it": 5.24}, "d_band_centre_of_the_bonded_atoms_when_clean_eV": -1.15, "largest_move_of_a_slab_atom_Å": 0.19, "wavenumbers_cm-1": "22i 25 29 38 43 54 58 68 86 93 95 136 165 184 189 192 202 213 229 308 327 328 338 346 359 367 386 478 483 488 508 763 772 786 794 799 807 813 821 854 1256 1319", "structure_Å": "Co1 0.00 0.00 1.63; F2 -1.19 -2.90 2.47; P3 -0.23 -1.68 2.79; F4 1.05 -2.51 3.20; F5 -0.77 -1.44 4.26; F6 -2.81 0.55 3.16; P7 -2.63 1.79 2.19; F8 -3.91 2.58 2.74; F9 -1.58 2.62 3.05; F10 2.54 0.53 3.38; P11 1.07 1.04 3.12; F12 1.40 2.59 3.02; F13 0.57 1.04 4.61; H14 0.24 1.38 0.79; Co(s) 0.07 1.01 -0.78; Si(s) -1.51 -0.59 0.01; Co(s) 0.70 -1.59 -0.03; Co(s) -2.46 1.59 0.13"}}, "notes": ["Whatever has over nine atoms other than H is in a wider cell than the rest. Each energy is taken against its own cell's clean slab."], "doubts": ["Some of these results are doubtful; see the notes after them."], "notes_on_the_results": {"doubts": ["CoH(PF3)3* has a moment, but r²SCAN+rVV10 would make the whole slab a magnet. So that method ran without spin, and its energy includes rev-vdW-DF2's change with spin, of -0.00 eV."]}, "run_times": ["a search for a fragment's poses with the learned potential PET-MAD (142 atoms): 1,339 s on 16 vCPUs (AMD EPYC).", "a search for a step's saddles with the learned potential PET-MAD (142 atoms): 2,577 s on 16 vCPUs (Intel Xeon).", "rev-vdW-DF2 search for a saddle and its ends in our DFT code, with the learned potential PET-MAD choosing the steps, 2 runs (142 atoms): 581 to 6,321 s each on 16 vCPUs (AMD EPYC, Intel Xeon).", "rev-vdW-DF2 relaxation of a slab in our DFT code (128 atoms): 64 s on 16 vCPUs (AMD EPYC).", "rev-vdW-DF2 single point on a slab in our DFT code, with a search for lower electronic states, 3 runs (128 to 142 atoms): 55 to 1,913 s each on 16 vCPUs (AMD EPYC).", "r²SCAN+rVV10 single point on a slab in our DFT code, with a search for lower electronic states, 2 runs (128 to 142 atoms): 196 to 259 s each on 16 vCPUs (AMD EPYC).", "optB88-vdW single point on a slab in our DFT code, with a search for lower electronic states, 2 runs (128 to 142 atoms): 63 to 196 s each on 16 vCPUs (AMD EPYC, Intel Xeon).", "RPBE single point on a slab in our DFT code, with a search for lower electronic states, 2 runs (128 to 142 atoms): 44 to 277 s each on 16 vCPUs (AMD EPYC, Intel Xeon).", "searches for saddles and their ends with a learned potential, and not DFT (142 atoms): 28 s on one shared H100.", "rev-vdW-DF2 force constants of an adsorbate by finite differences in our DFT code, 3 runs (142 atoms): 1,137 to 1,858 s each on 16 vCPUs (AMD EPYC, Intel Xeon)."]}